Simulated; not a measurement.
{"formula": "Sm2RuGe2", "space_group": "C2/m", "property": "electric field gradients and quadrupole couplings", "method": {"name": "r²SCAN", "program": "our DFT code", "known_error": "These runs use our DFT code's usual PAW data, as the ground state did."}, "notes": ["The gradients are for atoms at rest. Vzz is the tensor's principal value of largest size. A coupling is the size of eQVzz/h, for the isotope's tabulated quadrupole moment Q (Stone, IAEA, INDC(NDS)-0833, 2021). A site's number counts its element's sites in the structure's order.", "The gradients are those of the magnetic state, whose order, uneven filling of the orbitals or slight distortion can give a site a gradient or an asymmetry that the structure's symmetry forbids. Where it makes a site's atoms differ, the largest is given. An NQR line leaves out the hyperfine field of that order, which would split it.", "In our tests on five metals of lanthanides with 4f in the core, each relaxed in both codes, our DFT code's and VASP's gradients at atoms other than the lanthanide and Pt differed by up to a quarter, and small ones and their asymmetries by more.", "Any hyperfine field from the 4f moments of Sm is left out.", "The remaining notes are on the crystal's structure and ground state.", "Sm is calculated as trivalent, with its 4f electrons held in the core, so their moment and levels are left out. Its PAW file is pslibrary's, regenerated with an added f projector that was set by agreement with VASP."], "caution": "Some of these results are doubtful; see the notes after them.", "values": {"sites": {"Sm1": {"Vzz_1e21_V_per_m2": null}, "Sm2": {"Vzz_1e21_V_per_m2": null}, "Ru": {"Vzz_1e21_V_per_m2": -4.5, "asymmetry": 0.73, "isotope": "101Ru", "quadrupole_coupling_size_MHz": 50.1, "highest_NQR_line_MHz": 13.8}, "Ge1": {"Vzz_1e21_V_per_m2": 8.82, "asymmetry": 0.87, "Vzz_axis": "at 62° to its shortest bond (to Ru)", "isotope": "73Ge", "quadrupole_coupling_size_MHz": 41.8, "highest_NQR_line_MHz": 6.52}, "Ge2": {"Vzz_1e21_V_per_m2": 9.31, "asymmetry": 0.32, "Vzz_axis": "towards a neighbouring Ge", "isotope": "73Ge", "quadrupole_coupling_size_MHz": 44.1, "highest_NQR_line_MHz": 7.29}}}, "structure": {"cell": {"a": 11.024, "b": 4.314, "c": 10.427, "beta": 119.22}, "sites": [["Sm", "4i", 0.0018, 0, 0.1735], ["Sm", "4i", 0.1849, 0, 0.6082], ["Ru", "4i", 0.2731, 0, 0.1241], ["Ge", "4i", 0.3473, 0, 0.933], ["Ge", "4i", 0.4948, 0, 0.6273]], "relaxed_in": "r²SCAN", "starting_structure": "a measured one from the Crystallography Open Database"}, "ground_state": {"method": "r²SCAN", "program": "our DFT code", "energy_above_hull_meV_per_atom": 16, "magnetic_order_without_4f_moments": "ferromagnetic", "kind_of_order_is_decided_in_this_method": false}, "notes_on_the_results": {"notes": ["In 10²¹ V/m², Vzz comes out as −7.27 (asymmetry 0.50) at Sm1 and −7.54 (asymmetry 0.23) at Sm2. That isn't given as a value, since the 4f electrons are frozen as a round shell, which leaves out their own gradient.", "By Löwdin's projections in our DFT code, Ge1's p orbital along the axis of Vzz holds 0.90 electrons, and the two across it 1.01 each on average; Ge2's p orbital along the axis of Vzz holds 0.89 electrons, and the two across it 1.10 each on average. These counts move charge from anions to cations, so they compare only between sites with like neighbours, and to about 0.03 electron. In our tests such counts followed large changes of a gradient, but not always those of about 10%.", "At Ru, a coarser mesh of k-points may change the gradient by up to a quarter, or by 0.04 × 10²¹ V/m² where it is small.", "Where the asymmetry is near 1, Vzz's sign and axis say little.", "The remaining notes are on the crystal's structure and ground state.", "The magnetic order is undecided, since the lowest states are too close to rank with confidence. DFT often gives a metal weak moments, outside its 4f shells, that the real one lacks, so this one's may not be real."]}, "run_times": {"this_property": ["Our DFT code, r²SCAN single point with electric field gradients (10 atoms, 2,100 k-points, spin-polarised): 7.3 min on 16 vCPUs (Intel Xeon).", "Our DFT code, r²SCAN single point with electric field gradients on a coarser k-mesh as a check (10 atoms, 900 k-points, spin-polarised): 2.0 min on 16 vCPUs (Intel Xeon).", "Our DFT code, r²SCAN single point, 2 runs (10 atoms, 480 k-points, spin-polarised): 87 to 89 s each on 16 vCPUs (AMD EPYC).", "Together these used 3.3 vCPU-hours."]}}